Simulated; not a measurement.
{"title": "Selective deposition: binding and first reactions of Mn(iPr-amd)₂ [bis(N,N'-diisopropylacetamidinato)manganese] on bare Cu(111)", "notation": "A star marks what is bound to the surface. iPr-amd is N,N'-diisopropylacetamidinato.", "series": [{"series": "Selective deposition: Mn(iPr-amd)₂ [bis(N,N'-diisopropylacetamidinato)manganese] on each surface", "what_changes": "the surface"}, {"series": "Selective deposition: each precursor on bare Cu(111)", "what_changes": "the precursor"}], "method": {"slab": "The slab was cut from the bulk crystal, with 4 atomic layers. The lowest 2 are held at the bulk's places. Its pattern was then repeated in a wider cell. For this record DFT relaxed all but the 54 held atoms of the slab's 108 (Cu₁₀₈), in a periodic cell of 13.08 by 13.08 Å at 120° (1.48 nm²) that is 30 Å high.", "dft": "Plane-wave PAW DFT, with a cutoff of 510 eV (around which the plane waves fade out), a 3×3 mesh of k-points shifted from Γ by 0.5 and 0.5 of a step, Gaussian smearing of 0.2 eV and a dipole correction. Each gas is one molecule in a box, at the same cutoff. Structures were converged on r²SCAN+rVV10's own forces, to 0.03 eV/Å unless a doubt says otherwise, by our optimiser, in which a learned potential only chooses the next point. Each energy is then a single point with a search for lower electronic states, magnetic ones included. The values in optB88-vdW, rev-vdW-DF2 and RPBE are such single points on r²SCAN+rVV10's structures, and not those methods' own minima or saddles. RPBE has no dispersion term, so can put a state that dispersion binds, as it does a large adsorbed molecule, far too high.", "search_for_poses": "Poses of the whole molecule were proposed by the learned potential PET-MAD-S 1.6.0 and another learned potential, from 240 starts and by brief heating. DFT relaxed 7 of the lowest. The bound state is the lowest that stayed whole, of those and of the reactions' own starts, and a lower one may exist.", "search_for_reactions": "The sorts of reaction were chosen by rule, from the molecule's groups and the face's sites. Each was searched with the potential PET-MAD (PET-MAD-S 1.6, learned from r²SCAN without spin), with D3(BJ) added, from many docked starts at a few sites of each kind and from the lowest poses, by climbing from half-made bonds and by driving them. DFT followed the likeliest paths of the likeliest sorts, going by their tops and by how firmly their products are held. A product is its own path's, where one was joined, and a lower one may lie at another site. A saddle has a negative curvature in DFT, and was followed down on both sides. No barrier was searched for between the gas, the bound state and a path's own start. A lower path, or another reaction altogether, may exist.", "warnings": "The optimiser's points go through the program's interface for dynamics, which can warn of a trajectory's energy whenever the search jumps to an unrelated structure. A real change of electronic state at a given structure shows against its single point, and is then listed as a doubt.", "states": "All of these are r²SCAN+rVV10's, unless a key names another method. An atom's number is its place in the cell, and a bonded neighbour is any atom within about 1.3 times the sum of the covalent radii, which at a saddle can be a mere contact. Energies count from the surface before the step, with any arriving gas far away. An imaginary wavenumber is from DFT's curvature along a direction that the optimiser's model gave, so its size is a lower limit. Atoms' moments are Hirshfeld's. Where a molecule has no bound empty level, its LUMO is a state of its box. A d band's centre is taken from 10 eV below the Fermi level to 5 eV above. The dipole is the whole cell's, and is positive where its positive end is on top. Positions are those of the molecule and the atoms that hold it, with the vacuum along +z."}, "known_errors": ["This method's transition states missed our check against measurements: r²SCAN+rVV10 put 18 of 19, mostly of small molecules on silicon and metals, lower against the gas than experiments do, and was off by 0.38 eV on average (76% of their mean size, or 3.7 decades in a rate at 250 °C), and rev-vdW-DF2 by 0.30 eV (59%). A second check judged r²SCAN+rVV10's mean errors by pass marks that we fixed beforehand. Its measurements are mostly of small molecules, and its desorptions mostly of weakly bound ones, near 200 K. The 55 free-energy barriers to desorption from metals were 22% off, mostly too high, which passes, but is no better than guessing one value for all (rev-vdW-DF2 was 30% off, mostly too low, and misses). Without Au and Ag r²SCAN+rVV10's error is 32%, which would miss. The 31 on bare oxides and graphite were 18% off, which passes (rev-vdW-DF2 was 29% off, and misses). The 20 prefactors of desorption were 1.5 decades off, mostly too high, which only just passes, but is no better than guessing one value for all. The 16 free-energy barriers to a first reaction on metals were 26% off, mostly too low, which misses (rev-vdW-DF2 was 26% off, mostly too low, and misses). The 14 free-energy barriers to a layer's decomposition on metals were 51% off, mostly too high, which misses, and is no better than guessing one value for all (rev-vdW-DF2 was 50% off, and misses). The worst was four times too high, in a perfect layer that left its fragments no free site, and 3 more layers gave no value. The 10 chances that a precursor reacts at a collision were 4.2 decades off, too high in 8, which misses, and is no better than guessing one value for all (rev-vdW-DF2 was 4.0 decades off, too high in 8, and misses). About half of those references are our estimates from the dose that saturates a face, whereas the calculation is for its best site. The 12 chances that H₂ or CH₄ reacts at a collision with a metal were 1.6 decades off, too high in 12, which passes (rev-vdW-DF2 was 1.0 decades off, too high in 10, and passes). The 43 full layers' densities were 27% off, which misses. On metals the outcome was right for 42 of 43 molecules that react on heating, and 18 of 27 that leave whole, which misses. Another 5 of its slowest cases hadn't ended. No rate was checked for a precursor of Mo, Ru or Hf, on a native oxide, or for any precursor on a layer.", "In r²SCAN+rVV10, 39 bound states moved by 0.02 eV on average (1% of the binding), and by 0.2 eV at most. The tops of 34 fastest reactions moved by 0.11 eV (11% of the barrier): four were lower by 0.1 to 0.5 eV, and three were higher, the worst by 0.8 and 1.2 eV. Once a slower reaction's top fell by 0.5 eV, which made it the fastest. Both searches share their potentials and their rules for sites, so they can miss the same path.", "Outside the rates, energies are electronic ones, extrapolated to no smearing, with no zero-point, thermal or entropy terms and no spin–orbit coupling. They hold for this slab and coverage, and the slab's size wasn't varied for this case.", "The face is one ideal slab, without steps, defects or impurities other than any that its description names, and it carries one such molecule in each cell.", "These are calculated steps on ideal slabs, and no forecast of whether or where a film grows, even where the methods agree. A rule that we built on such steps called 22 of 50 published cases of selective deposition rightly (44%), where always saying “no selectivity” gets 25."], "doubts": ["Some of these results are doubtful; see the notes after them."], "binding": {"value": {"quantity": "adsorption energy, which is negative where it binds. With its sign turned it's the barrier to desorption, if none lies in the way of adsorption", "eV": {"r²SCAN+rVV10": -2.41, "optB88-vdW": -2.19, "rev-vdW-DF2": -1.87, "RPBE": 1.58}, "agreement": "The slab's 3 methods with dispersion agree on the sign, and span 0.54 eV, or 22% of r²SCAN+rVV10's value. RPBE, without dispersion, has the opposite sign to r²SCAN+rVV10."}, "relaxed_poses_above_the_lowest_in_r²SCAN+rVV10_eV": "0.00, 0.35, 0.50, 0.53, 0.53, 0.72, 0.88. These are the relaxations' own energies, before any search for a lower magnetic state.", "held_by": "2 bonds between its N and the face's Cu and 3 bonds between its Mn and the face's Cu", "shortest_distances_Å": {"its N to the face's Cu": 2.01, "its Mn to the face's Cu": 2.54}, "its_most_stretched_bond": "Mn–N, by 68%", "states": {"the surface alone": {"bonded_neighbours_Å": {"Cu83": "9 Cu at 2.50 to 2.52", "Cu94": "9 Cu at 2.50 to 2.52"}, "bader_charges_e": {"Cu83": -0.03, "Cu94": -0.03}, "work_function_eV": 4.94, "d_band_centres_from_the_fermi_level_eV": {"Cu83": -2.64, "Cu94": -2.64}, "dipole_e_Å": 0.01}, "the free molecule": {"bonded_neighbours_Å": {"Mn109": "N140 2.09, N116 2.09, N113 2.09, N143 2.09", "N116": "C114 1.33, C117 1.45, Mn109 2.09"}, "bader_charges_e": {"Mn109": 1.39, "N116": -1.34}, "moments_muB": {"molecule": 5.0, "Mn109": 4.55}, "homo_lumo_gap_eV": {"r²SCAN+rVV10": 3.2}}, "the bound molecule": {"bonded_neighbours_Å": {"Cu83": "N116 2.01, 9 Cu at 2.53 to 2.61", "Cu94": "9 Cu at 2.44 to 2.59, Mn109 2.54", "Mn109": "N143 2.07, N140 2.07, N113 2.20, Cu94 2.54, Cu99 2.55, Cu89 2.87", "N116": "C114 1.30, C117 1.48, Cu83 2.01"}, "bader_charges_e": {"Cu83": 0.2, "Cu94": -0.14, "Mn109": 1.21, "N116": -1.24, "sum over the atoms from the gas": -0.02}, "moments_muB": {"cell": 4.69, "Cu83": 0.0, "Cu94": 0.05, "Mn109": 4.28, "N116": 0.03}, "work_function_eV": 3.48, "dipole_e_Å": 1.21}}, "vibrations": {"method": "r²SCAN+rVV10, harmonic, with imaginary wavenumbers written as negative", "moving_atoms": "C16H34MnN4", "zero_point_energy_less_the_reactants_eV": 0.03, "wavenumbers_per_cm": [3213, 3159, 3124, 3113, 3109, 3105, 3101, 3098, 3097, 3094, 3093, 3092, 3085, 3083, 3081, 3075, 3064, 3060, 3055, 3047, 3040, 3038, 3019, 3013, 3011, 3008, 3007, 2995, 2989, 2965, 2950, 2940, 2865, 2748, 1560, 1515, 1504, 1503, 1499, 1493, 1491, 1487, 1485, 1483, 1477, 1475, 1473, 1469, 1468, 1465, 1463, 1459, 1458, 1456, 1454, 1442, 1438, 1400, 1393, 1391, 1389, 1382, 1381, 1377, 1373, 1370, 1368, 1363, 1360, 1357, 1349, 1340, 1338, 1320, 1312, 1283, 1221, 1191, 1183, 1174, 1159, 1152, 1151, 1142, 1133, 1128, 1121, 1104, 1083, 1040, 1034, 1028, 1013, 1011, 954, 952, 941, 938, 931, 920, 914, 913, 910, 910, 877, 869, 815, 802, 790, 783, 688, 685, 608, 595, 572, 508, 504, 492, 446, 442, 432, 425, 412, 402, 384, 362, 360, 353, 323, 310, 309, 285, 270, 261, 255, 251, 242, 237, 232, 216, 213, 209, 186, 184, 172, 161, 159, 149, 145, 143, 131, 119, 106, 98, 95, 90, 81, 79, 71, 65, 53, 47, 33, 27, 24]}}, "reactions": [{"sort": "scission of one of its C–H bonds", "equation": "Mn(iPr-amd)₂ → C₁₆H₃₃MnN₄* + H*, by C–H scission", "reacting_bonds": {"where_the_path's_search_began": "at a C bonded to two C, one H and one N, with the molecule's H brought to a Cu atom bonded to nine Cu, and its C to a Cu atom bonded to nine Cu", "bonds_to_break": ["C111–H123"], "pairs_that_the_search_drew_together": ["H123–Cu82", "C111–Cu83"]}, "outcome": "One saddle was found on the path. The product has a lower form, which a learned potential found and DFT relaxed, and the way to it wasn't calculated. The reaction energy is that form's.", "doubts": ["Some of these results are doubtful; see the notes after them."], "values": [{"quantity": "barrier, from the bound molecule to the highest saddle", "eV": {"optB88-vdW": 1.12, "rev-vdW-DF2": 1.11, "RPBE": 1.34}}, {"quantity": "energy of the highest saddle, from the reactants apart", "eV": {"optB88-vdW": -1.07, "rev-vdW-DF2": -0.75, "RPBE": 2.92}}, {"quantity": "reaction energy with all the products on the surface, from the reactants apart", "eV": {"r²SCAN+rVV10": -1.88, "optB88-vdW": -1.64, "rev-vdW-DF2": -1.32, "RPBE": 1.79}, "agreement": "The slab's 3 methods with dispersion agree on the sign, and span 0.56 eV, or 30% of r²SCAN+rVV10's value. RPBE, without dispersion, has the opposite sign to r²SCAN+rVV10."}], "states": [{"state": "the path's start", "is": "a minimum", "energy_eV": -2.1, "lengths_Å": {"C111–H123": 1.1, "H123–Cu82": 3.03, "C111–Cu83": 3.7}, "bonded_neighbours_Å": {"Cu82": "9 Cu at 2.49 to 2.53", "Cu83": "9 Cu at 2.48 to 2.53", "C111": "H123 1.10, N113 1.46, C112 1.52, C110 1.53", "H123": "C111 1.10"}, "bader_charges_e": {"Cu82": -0.01, "Cu83": 0.0, "C111": 0.41, "H123": -0.02, "sum over the atoms from the gas": 0.06}, "moments_muB": {"cell": 4.5, "Cu82": 0.0, "Cu83": 0.0, "C111": 0.01, "H123": 0.0}, "work_function_eV": 3.62, "dipole_e_Å": 1.09, "other_bonds_since_the_reactants": "Cu89–Mn109, Cu93–N143 and Cu94–Mn109 formed"}, {"state": "the saddle", "is": "a saddle", "lengths_Å": {"C111–H123": 1.68, "H123–Cu82": 1.81, "C111–Cu83": 3.18}, "imaginary_wavenumber_per_cm": 789, "bonded_neighbours_Å": {"Cu82": "H123 1.81, 9 Cu at 2.49 to 2.54", "Cu83": "9 Cu at 2.50 to 2.54", "C111": "N113 1.35, C112 1.51, C110 1.52", "H123": "Cu82 1.81"}, "bader_charges_e": {"Cu82": 0.07, "Cu83": 0.07, "C111": 0.55, "H123": -0.23, "sum over the atoms from the gas": 0.04}, "moments_muB": {"cell": 4.7, "Cu82": 0.0, "Cu83": 0.0, "C111": 0.0, "H123": 0.0}, "work_function_eV": 3.39, "dipole_e_Å": 1.28, "other_bonds_since_the_reactants": "Cu89–Mn109, Cu93–N143 and Cu94–Mn109 formed"}, {"state": "the path's end", "is": "a minimum", "energy_eV": -1.76, "lengths_Å": {"C111–H123": 2.78, "H123–Cu82": 1.72, "C111–Cu83": 3.76}, "bonded_neighbours_Å": {"Cu82": "H123 1.72, 9 Cu at 2.50 to 2.55", "Cu83": "H123 1.74, 9 Cu at 2.50 to 2.54", "C111": "N113 1.29, C112 1.48, C110 1.50", "H123": "Cu84 1.70, Cu82 1.72, Cu83 1.74"}, "bader_charges_e": {"Cu82": 0.08, "Cu83": 0.08, "C111": 0.73, "H123": -0.32, "sum over the atoms from the gas": 0.2}, "moments_muB": {"cell": 4.76, "Cu82": 0.0, "Cu83": 0.0, "C111": 0.01, "H123": 0.0}, "work_function_eV": 3.05, "dipole_e_Å": 1.55, "other_bonds_since_the_reactants": "Cu83–H123, Cu84–H123, Cu89–Mn109, Cu93–N143 and Cu94–Mn109 formed"}, {"state": "the settled product", "bonded_neighbours_Å": {"Cu82": "H123 1.73, 9 Cu at 2.51 to 2.57", "Cu83": "H123 1.74, 9 Cu at 2.49 to 2.58", "C111": "N113 1.29, C112 1.48, C110 1.50", "H123": "Cu84 1.73, Cu82 1.73, Cu83 1.74"}, "bader_charges_e": {"Cu82": 0.07, "Cu83": 0.08, "C111": 0.73, "H123": -0.32}, "moments_muB": {"cell": 4.81, "Cu82": 0.0, "Cu83": 0.0, "C111": 0.01, "H123": 0.0}, "work_function_eV": 3.14, "dipole_e_Å": 1.48}], "positions_Å": {"the saddle": "Cu82 -1.44 5.02 12.15; Cu83 -1.45 2.52 12.14; Cu89 -5.82 5.06 12.12; Cu93 -5.80 2.52 12.45; Cu94 -3.65 3.79 12.09; Mn109 -4.64 4.59 14.45; C110 0.19 4.31 15.44; C111 -1.20 3.86 15.01; C112 -1.37 2.38 15.20; N113 -2.34 4.56 15.17; C114 -2.47 5.90 15.38; C115 -1.31 6.85 15.50; N116 -3.72 6.29 15.38; C117 -4.06 7.68 15.70; C118 -5.52 7.96 15.39; C119 -3.80 7.98 17.18; H120 0.54 5.23 14.99; H121 0.20 4.43 16.54; H122 0.90 3.52 15.18; H123 -0.87 3.81 13.37; H124 -2.30 2.03 14.75; H125 -1.42 2.17 16.28; H126 -0.54 1.82 14.78; H127 -0.69 6.63 16.37; H128 -1.64 7.88 15.55; H129 -0.68 6.76 14.60; H130 -3.46 8.35 15.07; H131 -6.17 7.51 16.14; H132 -5.80 7.57 14.41; H133 -5.71 9.04 15.38; H134 -4.08 9.01 17.40; H135 -2.75 7.85 17.45; H136 -4.40 7.32 17.80; C137 -7.57 5.52 17.18; C138 -7.77 5.30 15.69; C139 -9.24 4.93 15.38; N140 -6.71 4.43 15.18; C141 -6.70 3.13 15.21; C142 -7.74 2.25 15.83; N143 -5.60 2.58 14.58; C144 -4.93 1.40 15.18; C145 -4.40 1.74 16.57; C146 -5.68 0.07 15.20; H147 -6.54 5.79 17.40; H148 -8.23 6.32 17.55; H149 -7.81 4.61 17.74; H150 -7.59 6.25 15.17; H151 -9.32 4.33 14.47; H152 -9.72 4.39 16.19; H153 -9.81 5.85 15.21; H154 -8.12 1.54 15.09; H155 -7.31 1.67 16.65; H156 -8.57 2.82 16.23; H157 -4.07 1.24 14.52; H158 -3.77 0.93 16.95; H159 -3.81 2.66 16.56; H160 -5.22 1.87 17.29; H161 -6.31 -0.05 14.31; H162 -6.33 -0.05 16.07; H163 -4.96 -0.75 15.20", "the settled product": "Cu82 -1.45 5.05 12.17; Cu83 -1.43 2.51 12.14; Cu84 0.73 3.78 12.18; Cu88 -8.00 3.77 12.14; Cu89 -5.85 5.03 12.14; Cu93 -5.84 2.51 12.15; Cu94 -3.67 3.77 12.38; Mn109 -6.63 3.72 14.39; C110 -2.75 3.59 16.98; C111 -2.96 3.17 15.55; C112 -2.37 1.87 15.17; N113 -3.58 3.91 14.69; C114 -4.08 5.15 15.15; C115 -3.08 6.24 15.40; N116 -5.36 5.25 15.26; C117 -5.90 6.46 15.91; C118 -7.27 6.83 15.36; C119 -5.99 6.17 17.41; H120 -1.88 4.26 17.03; H121 -3.61 4.12 17.38; H122 -2.53 2.73 17.61; H123 -0.73 3.77 13.10; H124 -2.71 1.54 14.18; H125 -2.60 1.11 15.91; H126 -1.27 1.96 15.13; H127 -3.11 6.57 16.44; H128 -3.30 7.10 14.76; H129 -2.08 5.90 15.16; H130 -5.23 7.31 15.74; H131 -7.96 5.98 15.42; H132 -7.19 7.14 14.31; H133 -7.69 7.66 15.92; H134 -6.43 7.02 17.94; H135 -5.01 5.98 17.84; H136 -6.62 5.30 17.58; C137 -9.89 4.66 17.10; C138 -9.70 3.97 15.74; C139 -10.86 3.01 15.46; N140 -8.36 3.44 15.56; C141 -7.90 2.27 16.01; C142 -8.69 1.35 16.89; N143 -6.67 2.01 15.56; C144 -5.89 0.80 15.81; C145 -5.24 0.80 17.20; C146 -6.61 -0.52 15.53; H147 -9.12 5.41 17.27; H148 -10.87 5.15 17.14; H149 -9.84 3.94 17.92; H150 -9.79 4.76 14.98; H151 -10.63 2.37 14.59; H152 -11.09 2.35 16.30; H153 -11.76 3.57 15.21; H154 -9.39 1.90 17.52; H155 -9.27 0.65 16.28; H156 -8.03 0.77 17.53; H157 -5.08 0.86 15.07; H158 -4.52 -0.02 17.28; H159 -4.72 1.75 17.37; H160 -5.98 0.68 17.99; H161 -7.21 -0.45 14.63; H162 -7.25 -0.84 16.35; H163 -5.87 -1.31 15.37"}, "notes_on_the_results": {"doubts": ["In the saddle the molecule comes within 2.8 Å of its periodic image, so the values are those of a crowded layer."]}}, {"sort": "scission of its Mn–iPr-amd bond", "equation": "Mn(iPr-amd)₂ → Mn(iPr-amd)* + iPr-amd*", "outcome": "DFT joined no sound path from the reactants to the product. Nor did it find a saddle near the proposed top.", "doubts": ["Some of these results are doubtful; see the notes after them."], "values": [{"quantity": "barrier, from the bound molecule to the constrained top", "eV": {"r²SCAN+rVV10": 0.15, "optB88-vdW": 0.21, "rev-vdW-DF2": 0.21, "RPBE": 0.14}, "agreement": "The slab's 3 methods with dispersion span 0.06 eV, or 40% of r²SCAN+rVV10's value."}, {"quantity": "energy of the constrained top, from the reactants apart", "eV": {"r²SCAN+rVV10": -2.25, "optB88-vdW": -1.98, "rev-vdW-DF2": -1.66, "RPBE": 1.72}, "agreement": "The slab's 3 methods with dispersion agree on the sign, and span 0.59 eV, or 26% of r²SCAN+rVV10's value. RPBE, without dispersion, has the opposite sign to r²SCAN+rVV10."}, {"quantity": "reaction energy with all the products on the surface, from the reactants apart", "eV": {"r²SCAN+rVV10": -2.57, "optB88-vdW": -2.26, "rev-vdW-DF2": -1.96, "RPBE": 1.14}, "agreement": "The slab's 3 methods with dispersion agree on the sign, and span 0.61 eV, or 24% of r²SCAN+rVV10's value. RPBE, without dispersion, has the opposite sign to r²SCAN+rVV10."}], "states": [{"state": "the constrained top", "lengths_Å": {"Mn109–N113": 2.95, "Mn109–N116": 3.93, "Mn109–Cu82": 3.45, "N116–Cu83": 1.98}, "bonded_neighbours_Å": {"Cu82": "N113 2.02, 9 Cu at 2.54 to 2.71", "Cu83": "N116 1.98, 9 Cu at 2.54 to 2.60", "Mn109": "N143 2.06, N140 2.07, C141 2.46, Cu89 2.57, Cu99 2.59, Cu94 2.60", "N113": "C114 1.35, C111 1.48, Cu82 2.02", "N116": "C114 1.32, C117 1.48, Cu83 1.98"}, "bader_charges_e": {"Cu82": 0.23, "Cu83": 0.21, "Mn109": 1.14, "N113": -1.2, "N116": -1.23}, "moments_muB": {"cell": 4.73, "Cu82": 0.01, "Cu83": 0.0, "Mn109": 4.4, "N113": 0.01, "N116": 0.01}, "work_function_eV": 3.46, "dipole_e_Å": 1.22}, {"state": "the surface after the step", "is": "a minimum", "energy_eV": -2.57, "lengths_Å": {"Mn109–N113": 6.26, "Mn109–N116": 5.38, "Mn109–Cu104": 3.52, "N113–Cu100": 2.14}, "bonded_neighbours_Å": {"Cu100": "N113 2.14, 9 Cu at 2.50 to 2.61", "Cu104": "9 Cu at 2.48 to 2.57", "Mn109": "N143 2.04, N140 2.06, C141 2.46, Cu85 2.56, Cu107 2.56, Cu105 2.56", "N113": "C114 1.36, C111 1.48, Cu100 2.14, Cu99 2.18", "N116": "C114 1.31, C117 1.47, Cu82 1.96"}, "bader_charges_e": {"Cu100": 0.17, "Cu104": -0.01, "Mn109": 1.1, "N113": -1.19, "N116": -1.25, "sum over the atoms from the gas": -0.08}, "moments_muB": {"cell": 4.68, "Cu100": 0.0, "Cu104": 0.0, "Mn109": 4.39, "N113": 0.0, "N116": 0.0}, "work_function_eV": 3.35, "cell's_moment_by_method_muB": {"r²SCAN+rVV10": 4.7, "rev-vdW-DF2": 4.6, "optB88-vdW": 4.6, "RPBE": 4.6}, "dipole_e_Å": 1.31, "other_bonds_since_the_reactants": "Cu82–N116, Cu85–Mn109, Cu95–H123, Cu99–N113, Cu105–Mn109 and Cu107–Mn109 formed"}], "notes_on_the_results": {"doubts": ["Its top is no saddle, but a structure on the way that stands in for one, so it's rough.", "In the surface after the step the molecule comes within 2.6 Å of its periodic image, so the values are those of a crowded layer."]}}], "rates": {"about": "Rates are by transition-state theory, from each named method's energies on r²SCAN+rVV10's structures, with a value for each temperature. The spread is the range of the methods' logarithms. rev-vdW-DF2 and optB88-vdW are close kin, so their agreement shows little. Gases are ideal, with their translation, rigid rotation, symmetry number and spin. Calculated vibrations are r²SCAN+rVV10's harmonic ones, of the whole molecule and of the surface's light atoms that it engages. A small imaginary one counts as real, and any under 50 cm⁻¹ is raised to that. Estimated vibrations come from a rule of ours, which turns a gas's rigid motions into soft vibrations and is fitted to calculated ones, so their prefactors are only typical ones. On 919 calculated states, most of them outside that fit, it misses the free energy's thermal part by 12% on average (about 13-fold in a rate at 280 °C), and by far more with bulky ligands, so it's shifted to match a like calculated state where there is one. Every site is taken to cover 0.2 nm², to match the calculated one, to ignore its neighbours and to trap each molecule that strikes it while it's empty. Desorption follows from that by detailed balance. “At once” marks a constant over kT/h, about 10¹³ s⁻¹, where this theory fails and no spread is given. A reaction's rate is how fast an unreacted site is converted for good, if that were its only reaction. A product can fall back until its by-product leaves, or until a further step uses it up, which is assumed to take a second. Only the time that a site spends unreacted is counted, so a rate can exceed that step's. An H atom that splits off an arriving molecule on a metal is assumed not to return. The rate includes the wait for a molecule, so it can't exceed the collisions, and methods that all reach that limit may still differ on the barrier. Tunnelling, other conformers and a weakly bound molecule's free gliding are left out, so the spread isn't the whole error. These are single steps on an ideal face, and not rates of growth.", "celsius": [150, 250, 350, 450], "gas_pressure_Pa": 10, "log10_collisions_with_a_site_per_second": [4.1, 4.1, 4.1, 4.0], "the_whole_molecule": {"vibrations": "calculated", "entropy_of_adsorption_J_per_mol_K_at_250_C_and_1_bar": -280, "desorption": {"log10_prefactor_per_second_at_250_C": 22.5, "arrhenius_activation_energy_eV_at_250_C": {"r²SCAN+rVV10": 2.34, "rev-vdW-DF2": 1.8, "optB88-vdW": 2.13}, "log10_rate_constant_per_second": {"r²SCAN+rVV10": [-5.4, -0.1, 3.5, 6.1], "rev-vdW-DF2": [1.0, 5.2, 7.9, 9.9], "optB88-vdW": [-2.8, 2.0, 5.3, 7.6], "spread": [6.4, 5.3, 4.4, 3.8]}}, "log10_share_of_sites_taken_if_it_did_not_react": {"r²SCAN+rVV10": [0.0, 0.0, -0.1, -2.1], "rev-vdW-DF2": [0.0, -1.1, -3.9, -5.9], "optB88-vdW": [0.0, 0.0, -1.3, -3.6], "spread": [0.0, 1.1, 3.8, 3.8]}}, "reactions": [{"equation": "Mn(iPr-amd)₂ → C₁₆H₃₃MnN₄* + H*, by C–H scission", "note": "By r²SCAN+rVV10 at 150 °C its H could return within a second, so its rate holds only if that H is carried off.", "vibrations": "calculated and estimated", "over_its_transition_state_from_the_bound_molecule": {"log10_prefactor_per_second_at_250_C": 15.1, "arrhenius_activation_energy_eV_at_250_C": {"r²SCAN+rVV10": 1.01, "rev-vdW-DF2": 1.09, "optB88-vdW": 1.1}, "log10_rate_constant_per_second": {"rev-vdW-DF2": [2.1, 4.6, 6.3, 7.5], "optB88-vdW": [2.0, 4.5, 6.2, 7.5]}}, "log10_reverse_rate_constant_per_second": {"rev-vdW-DF2": [5.9, 7.3, 8.2, 8.9], "optB88-vdW": [5.9, 7.2, 8.2, 8.9]}, "log10_chance_that_a_colliding_molecule_reacts_before_it_leaves": {"r²SCAN+rVV10": [0.0, 0.0, 0.0, 0.0], "rev-vdW-DF2": [0.0, -0.7], "optB88-vdW": [0.0, 0.0, 0.0, -0.4]}, "log10_rate_per_site_per_second_if_it_were_the_only_reaction": {"r²SCAN+rVV10": [4.1, 4.1, 4.0], "rev-vdW-DF2": [2.1, 3.4, 1.7], "optB88-vdW": [2.0, 4.0, 4.0, 3.6]}}, {"equation": "Mn(iPr-amd)₂ → Mn(iPr-amd)* + iPr-amd*", "note": "A constrained structure stands in for its transition state, so its rate is rough. By r²SCAN+rVV10 at 250 °C its product mostly falls back, so its rate rests on the assumed further step, and would be higher if that is quicker, as when its parts move apart on the metal or one of them desorbs.", "vibrations": "calculated and estimated", "over_its_transition_state_from_the_bound_molecule": {"log10_rate_constant_per_second": {"r²SCAN+rVV10": [12.9, "at once", "at once", "at once"], "rev-vdW-DF2": [12.3, 12.8, "at once", "at once"], "optB88-vdW": [12.2, 12.8, "at once", "at once"], "spread": [0.7, null, null, null]}}, "log10_reverse_rate_constant_per_second": {"r²SCAN+rVV10": [8.9, 9.7, 10.2, 10.6], "rev-vdW-DF2": [9.0, 9.7, 10.3, 10.7], "optB88-vdW": [9.2, 10.0, 10.5, 10.8], "spread": [0.3, 0.3, 0.3, 0.2]}, "log10_rate_of_first_reaching_its_product_per_site_per_second": {"r²SCAN+rVV10": [4.1, 4.1, 4.1, 4.0], "rev-vdW-DF2": [4.1, 4.1, 4.1, 4.0], "optB88-vdW": [4.1, 4.1, 4.1, 4.0], "spread": [0.0, 0.0, 0.0, 0.0]}, "log10_rate_per_site_per_second_if_it_were_the_only_reaction": {"r²SCAN+rVV10": [3.8, 3.5, 3.2, 1.1], "rev-vdW-DF2": [3.3, 2.0, -1.0], "optB88-vdW": [3.0, 2.8, 1.4, -1.0]}}]}, "notes_on_the_results": {"doubts": ["The bound molecule comes within 2.3 Å of its periodic image, so its energy includes that contact.", "The bound molecule has a bond far longer than in the gas (Mn–N, by 68%), so it's only loosely called whole. Its binding, and the barriers that count from it, are those of a molecule that has already opened or partly come apart."]}, "run_times": ["placing of the adsorbate's starts, by geometry alone: 15 s on 4 vCPUs (Intel Xeon).", "relaxations with a learned potential, and not DFT, 2 runs (163 atoms): 2 to 53 s each on one shared H100.", "anneals by molecular dynamics, and relaxations with a learned potential, and not DFT, 3 runs (163 atoms): 50 to 61 s each on one shared H100.", "search for poses with the learned potential PET-MAD-S 1.6.0 and D3 (163 atoms): 2,251 s on 16 vCPUs (AMD EPYC).", "r²SCAN+rVV10 relaxation, with the learned potential PET-MAD choosing the steps (108 atoms): 86 s on 32 vCPUs (AMD EPYC).", "r²SCAN+rVV10 single point, with a search for lower electronic states (108 atoms): 973 s on 32 vCPUs (AMD EPYC).", "r²SCAN+rVV10 relaxation of a molecule in the DFT code, with the learned potential PET-MAD choosing the steps (55 atoms): 186 s on 16 vCPUs (AMD EPYC).", "r²SCAN+rVV10 single point of a molecule in the DFT code, with a search for lower electronic states (55 atoms): 118 s on 16 vCPUs (AMD EPYC).", "r²SCAN+rVV10 relaxation, with the learned potential PET-MAD choosing the steps, 10 runs (163 atoms): 760 to 3,074 s each on 60 vCPUs (AMD EPYC, Intel Xeon).", "r²SCAN+rVV10 single point, with a search for lower electronic states, 9 runs (163 atoms): 463 to 2,071 s each on 60 vCPUs (AMD EPYC, Intel Xeon).", "search for the step's paths with the learned potential PET-MAD and D3(BJ), 2 runs (163 atoms): 6,970 to 7,931 s each on 16 vCPUs (AMD EPYC, Intel Xeon).", "r²SCAN+rVV10 search for saddles and their ends in the DFT code, with the learned potential PET-MAD choosing the steps, 2 runs (163 atoms): 12,594 to 54,079 s each on 60 vCPUs (AMD EPYC, Intel Xeon).", "rev-vdW-DF2 single point, with a search for lower electronic states, 4 runs (163 atoms): 304 to 573 s each on 60 vCPUs (AMD EPYC).", "optB88-vdW single point, with a search for lower electronic states, 4 runs (163 atoms): 298 to 675 s each on 60 vCPUs (AMD EPYC).", "RPBE single point, with a search for lower electronic states, 4 runs (163 atoms): 298 to 702 s each on 60 vCPUs (AMD EPYC).", "rev-vdW-DF2 single point of a molecule in the DFT code, with a search for lower electronic states (55 atoms): 136 s on 16 vCPUs (Intel Xeon).", "optB88-vdW single point of a molecule in the DFT code, with a search for lower electronic states (55 atoms): 56 s on 16 vCPUs (AMD EPYC).", "RPBE single point of a molecule in the DFT code, with a search for lower electronic states (55 atoms): 99 s on 16 vCPUs (Intel Xeon).", "rev-vdW-DF2 single point, with a search for lower electronic states (108 atoms): 496 s on 32 vCPUs (Intel Xeon).", "optB88-vdW single point, with a search for lower electronic states (108 atoms): 273 s on 32 vCPUs (AMD EPYC).", "RPBE single point, with a search for lower electronic states (108 atoms): 794 s on 32 vCPUs (Intel Xeon).", "rev-vdW-DF2 single points on 3 structures in the DFT code, with a search for lower electronic states (163 atoms): 2,429 s on 60 vCPUs (Intel Xeon).", "optB88-vdW single points on 3 structures in the DFT code, with a search for lower electronic states (163 atoms): 3,811 s on 60 vCPUs (Intel Xeon).", "RPBE single points on 3 structures in the DFT code, with a search for lower electronic states (163 atoms): 1,590 s on 60 vCPUs (AMD EPYC).", "search for the lowest product with the learned potential PET-MAD and D3(BJ) (163 atoms): 1,858 s on 16 vCPUs (AMD EPYC).", "r²SCAN+rVV10 search near a path's top in the DFT code, with the learned potential PET-MAD choosing the steps (163 atoms): 2,140 s on 60 vCPUs (AMD EPYC).", "r²SCAN+rVV10 force constants by finite differences in the DFT code, 8 runs (163 atoms): 6,487 to 9,239 s each on 60 vCPUs (AMD EPYC).", "r²SCAN+rVV10 force constants by finite differences in the DFT code, 2 runs (55 atoms): 3,632 to 6,742 s each on 16 vCPUs (AMD EPYC, Intel Xeon)."]}